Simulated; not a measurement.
{"formula": "Sc3CoZn2", "space_group": "P4/mmm", "property": "magnetic ground state among collinear orders", "method": {"name": "r²SCAN", "program": "dft", "known_error": "On metals of V to Ni other than oxides and halides in our tests, it told rightly whether a magnet has a net moment or is an antiferromagnet in 82 of 96, made strong magnets' net moments 14% too large on average, and gave moments to 13 of 22 that have no magnetic order. Its competing phases and elements may have used any of our builds. Put on one zero, their energies agreed within 0.13 meV per atom in nine of ten, but about one magnetic run in fifty ended in another state."}, "notes": ["The moments are spins alone, and a site's is that within a sphere whose radius is about 0.4 of its atom's shortest bond.", "A label such as Sc1 counts that element's sites, in the structure's order.", "The polarisation is averaged over about 0.1 eV.", "Moments that are too large can reverse the polarisation's sign, as they do in iron.", "r²SCAN puts the magnetic metals Cr, Fe and Co too low in energy beside many of their compounds, so one that has been made can seem unstable, most of all where that element is among its competing phases.", "In our tests r²SCAN made most magnetic metals' net moments too large, a few by over half. A weak moment can be several times too large, and even a large one may not be real."], "caution": "Some of these results are doubtful; see the notes after them.", "structure": {"cell": {"a": 3.249, "c": 9.977}, "sites": [["Sc", "1a", 0, 0, 0], ["Sc", "2g", 0, 0, 0.3483], ["Co", "1d", 0.5, 0.5, 0.5], ["Zn", "2h", 0.5, 0.5, 0.1741]], "relaxed_in": "r²SCAN", "starting_structure": "a calculated one from the Alexandria database"}, "values": {"magnetic_order": "ferromagnetic", "kind_of_order_is_decided_in_this_method": true, "net_moment_μB_per_formula_unit": 0.41, "magnetisation_T": 0.045, "site_moments_μB": {"Sc1": -0.07, "Sc2": -0.19, "Co": 1.4}, "spin_polarisation_at_fermi_level_percent": 11, "list_of_orders": [{"order": "parallel spins", "energy_meV_per_magnetic_atom": 0}, {"order": "spins opposed in none of the Co–Co pairs at 3.25 Å, none at 4.59 Å and half at 9.98 Å", "energy_meV_per_magnetic_atom": 8.5}, {"order": "spins opposed in none of the Co–Co pairs at 3.25 Å, none at 4.59 Å and all at 9.98 Å", "energy_meV_per_magnetic_atom": 15.6}, {"order": "spins opposed in half of the Co–Co pairs at 3.25 Å, all at 4.59 Å and none at 9.98 Å", "energy_meV_per_magnetic_atom": 113}, {"order": "spins opposed in all of the Co–Co pairs at 3.25 Å, none at 4.59 Å and all at 9.98 Å", "energy_meV_per_magnetic_atom": 194}]}, "ground_state": {"method": "r²SCAN", "program": "dft", "energy_above_hull_meV_per_atom": 2}, "notes_on_the_results": {"notes": ["By their coarse meshes of k-points, the list's energies can be several meV off.", "This is the lowest state found from nine collinear starts. The list's distances and energies, per Co, are from rougher runs with fewer k-points, on the structure relaxed from parallel spins. With the two compared states relaxed and with the full k-points, the best other state of short period (spins opposed in none of the pairs at 3.25 Å, none at 4.59 Å and all at 9.98 Å) lies 13.8 meV per Co higher. An order that turns over less often, as with two layers up and two down, or unevenly, as with one spin in four, lies closer to parallel spins, at +8.4 meV per Co with the full k-points, but isn't counted as the best other state. The list leaves out further states, from +123 up."]}}